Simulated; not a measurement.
{"formula": "La3Rh2Al9", "space_group": "Immm", "property": "Bader charges", "method": {"name": "r²SCAN, with Bader's analysis of the density", "program": "our DFT code", "known_error": "In our tests on over 100 crystals, our DFT code's and VASP's mean charges of an element differed by 0.01 e in the median, and by about 0.3 e at most, in perchlorates, where our DFT code's match a calculation with all the electrons."}, "notes": ["Sites are numbered by element in the order of the structure's list, and are given only where an element's atoms differ by 0.05 e or more.", "A Bader charge is not an oxidation state: in a salt it's usually smaller, and in an alloy it also counts how the atoms share the space.", "Our own script averages the atoms' charges, and gives any maximum of the density on a bond between two like atoms of a non-metal or metalloid to those atoms.", "Electrons between the atoms, as in an electride, count as an atom's unless the density has a maximum there."], "values": {"mean_charges_e": {"La": 1.29, "Rh": -2.36, "Al": 0.09}, "charges_of_unlike_sites_e": {"La1": 1.21, "La2": 1.33, "Al1": 0.46, "Al2": 0.12, "Al3": -0.02}, "mean_basin_volumes_Å3": {"La": 22.2, "Rh": 27.5, "Al": 17.6}}, "structure": {"cell": {"a": 4.416, "b": 9.914, "c": 12.785}, "sites": [["La", "2a", 0, 0, 0], ["La", "4i", 0, 0, 0.2999], ["Rh", "4h", 0, 0.1906, 0.5], ["Al", "2d", 0.5, 0, 0.5], ["Al", "8l", 0, 0.2821, 0.1224], ["Al", "8l", 0, 0.3559, 0.3459]], "relaxed_in": "r²SCAN", "starting_structure": "a calculated one from the Alexandria database"}, "ground_state": {"method": "r²SCAN", "program": "our DFT code", "energy_above_hull_meV_per_atom": 77, "magnetic_order": "none"}, "run_times": {"this_property": ["Our DFT code, r²SCAN single point with Bader charges (14 atoms, 324 k-points): 18 s on 16 vCPUs (Intel Xeon)."]}}